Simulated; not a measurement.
{"step": "Al(CH3CH(CH2)CH3)F* → Al(CH3CH(CH2)CH3)* + F*", "abbreviations": {"CH3CH(CH2)CH3": "isobutyl, C4H9"}, "face": "Ni₂Al₃(10-11)", "about": "Part of a network of reactions for the thermal atomic layer deposition of Ni2Al3 on itself. The slab was cut from the crystal at rev-vdW-DF2's lattice (a = 4.023, c = 4.895 Å), and is 8.5 Å thick, with its lowest 56% of atoms held and Al outermost. In rev-vdW-DF2 it had the lowest surface energy of 27 endings of 9 low-index faces that aren't polar, each in its smallest cell, at chemical potentials midway between those of the film's equilibria with its two neighbouring solids. In rev-vdW-DF2's tests of this slab with Cl, CO and an adatom, a finer k-mesh than the energies' moved an energy of adsorption by up to 0.01 eV (0.9%), a wider cell (where the site was the same) by 0.01 eV (0.9%), and more held layers by 0.04 eV (2.9%), where the percentages are of those energies' mean size.", "method": "Plane-wave PAW DFT in our DFT code. rev-vdW-DF2 made the structures and vibrations, from starts that learned potentials proposed, and r²SCAN+rVV10, optB88-vdW and RPBE are single points on those structures. optB88-vdW is close kin to rev-vdW-DF2, so their agreement shows little, and RPBE has no dispersion, so it binds large fragments too weakly. A star marks what is adsorbed. Each fragment is alone in its cell on a clean face, where a film that grows is crowded and rough. Energies are electronic, with no zero-point energy unless they say so. The slab is Al60Ni30, with its lowest 50 atoms held, in a cell of 1.21 nm² by 27.5 Å, with a dipole correction. Its k-mesh is 2×2 shifted for structures and 3×3 for energies, which are extrapolated from a Gaussian smearing of 0.2 eV. Each energy had a search for lower electronic states. rev-vdW-DF2's also tested for a magnet, and the other methods have spin only where it found one. Wavenumbers are with the slab held still, so by the reduced mass the stretch of a bond to one of its atoms is too low, by up to about half where that atom is much the lighter. Reactants and products are each at their lowest found, and apart, from runs that aren't among those timed here. Atoms count as bonded within 1.22 times the sum of their covalent radii plus 0.1 Å, and hollows of different stacking aren't told apart.", "search": "The learned potential PET-MAD began 18 scans and 40 guesses with the bonds half made, and refined the lowest, which it also tried at 24 other places. Another learned potential climbed from 32 copies of the lowest tops. DFT tried 3 of the lowest paths, and a lower one may exist. Moves between sites and conformers are taken to be faster than the step. One calculator jumped between all these structures, which is the likely cause of any warning on its trajectory's energy.", "known_errors": ["Against 15 barriers of small molecules on Ru, Rh, Ir and NiAl, derived from measurements (three are those of functionals that match molecular beams, one of them RPBE), the mean absolute error was 0.41 eV (46% of the mean size) in rev-vdW-DF2, 0.50 (55%) in r²SCAN+rVV10, 0.35 (39%) in optB88-vdW and 0.16 (18%) in RPBE. On average rev-vdW-DF2 put the 7 from the gas 0.56 eV (77%) too low, the 5 splittings on the surface 0.29 eV (31%) too low and the 3 recombinations 0.28 eV (22%) too high. In rev-vdW-DF2, 29 differences between them of over 0.2 eV (0.87 on average) were 58% off, and 86% had the right sign. So rev-vdW-DF2 missed our pass mark (0.2 eV and 25%, with differences under 50% off and 85% right in sign). RPBE met it. Trends between faces are barely tested. No measured case had a halogen, a precursor or a large ligand, or was on Mo or a silicide.", "In all 26 whole reactions that were checked against tabulated enthalpies (of metal halides, carbonyls and RuO₄), all four methods put the way from the gaseous precursor to the film too far uphill, by a mean 1.6 to 1.9 eV a molecule (47% to 57% of the mean size). Their spread doesn't show this error, and how it's shared among the steps is unknown.", "A random 162 steps were searched again on PET-MAD alone, about three times as hard and from another seed. In rev-vdW-DF2 its top was over 0.1 eV lower (about 14% of a typical barrier) in 24, and that much higher in 11. Only 10 of the lower ones were converged saddles that lead to the products, and those were at most 0.5 eV lower.", "As a test of the program alone, VASP made r²SCAN+rVV10 single points on the same structures for 1099 steps of smaller fragments without spin. Its barriers differed from our DFT code's by a mean 0.004 eV (0.6% of their mean size), and by at most 0.03."], "outcome": "The top is a saddle that was converged on DFT's forces, with a negative curvature along its mode. DFT relaxations from its two sides gave the structures before and after it. Those could stop at 0.05 eV/Å, so either may be a shelf and no true minimum.", "reaction_energy_eV": {"rev-vdW-DF2": -0.3, "r²SCAN+rVV10": -0.28, "optB88-vdW": -0.31, "RPBE": -0.36, "range": "0.08 eV, 26% of their mean size (0.03 eV without RPBE)", "signs": "agree"}, "in_rev-vdW-DF2": {"apart": {"Al(CH3CH(CH2)CH3)F*": "Al to 4 Al; F to 1 Al", "Al(CH3CH(CH2)CH3)*": "Al to 4 Al", "F*": "F to 2 Al"}, "along_the_path": {"before": {"eV_against_the_top_on_the_structures_mesh": -0.31, "parting_Al1–F15_Å": 1.91, "bonded": "Al to 2 Al; F to 1 Al"}, "top": {"eV_against_the_top_on_the_structures_mesh": 0.0, "parting_Al1–F15_Å": 2.96, "bonded": "Al to 2 Al; F to 1 Al"}, "after": {"eV_against_the_top_on_the_structures_mesh": -0.43, "parting_Al1–F15_Å": 4.42, "bonded": "Al to 4 Al; F to 1 Al"}}, "at_the_top": {"bonds_to_the_slab_Å": {"Al1–Al(s)": [2.59, 2.6], "F15–Al(s)": [1.72]}, "own_bonds_Å": {"Al1–C2": 1.99, "C2–C5": 1.54, "C5–C7": 1.53, "C5–C11": 1.53}, "bader_charge_e": -1.05, "bader_charges_e": {"Al1": 0.58, "C2": -0.68, "C5": 0.09, "C7": 0.02, "C11": 0.01, "F15": -0.92}, "work_function_eV": {"clean": 3.87, "with_it": 4.09}, "largest_move_of_a_slab_atom_Å": 0.48, "wavenumbers_cm-1": "60i 30 35 50 89 97 118 127 188 211 240 266 339 362 480 511 588 621 785 896 940 943 992 995 1149 1159 1178 1286 1314 1345 1362 1384 1425 1435 1442 1451 2875 2898 2908 2913 2946 2967 2977 2996 3004", "structure_Å": "Al1 0.00 0.00 2.31; C2 0.30 0.16 4.27; H3 -0.57 0.69 4.69; H4 0.25 -0.87 4.66; C5 1.61 0.84 4.70; H6 1.64 0.85 5.81; C7 2.84 0.07 4.21; H8 3.77 0.52 4.58; H9 2.81 -0.98 4.54; H10 2.88 0.06 3.11; C11 1.66 2.30 4.23; H12 0.80 2.87 4.59; H13 2.58 2.80 4.58; H14 1.66 2.34 3.12; F15 1.72 -2.38 1.94; Al(s) -1.54 -0.55 0.28; Al(s) 1.25 0.28 0.06; Al(s) 1.77 -2.67 0.24"}}, "run_times": ["a search for a fragment's poses with the learned potential PET-MAD (105 atoms): 972 s on 16 vCPUs (Intel Xeon).", "a search for a step's saddles with the learned potential PET-MAD (105 atoms): 1,305 s on 16 vCPUs (Intel Xeon).", "rev-vdW-DF2 search for a saddle and its ends in our DFT code, with the learned potential PET-MAD choosing the steps, 2 runs (105 atoms): 670 to 2,221 s each on 16 vCPUs (AMD EPYC, Intel Xeon).", "rev-vdW-DF2 relaxation of a slab in our DFT code (90 atoms): 31 s on 16 vCPUs (AMD EPYC).", "rev-vdW-DF2 single point on a slab in our DFT code, with a search for lower electronic states, 3 runs (90 to 105 atoms): 22 to 587 s each on 16 vCPUs (AMD EPYC, Intel Xeon).", "r²SCAN+rVV10 single point on a slab in our DFT code, with a search for lower electronic states, 2 runs (90 to 105 atoms): 209 to 351 s each on 16 vCPUs (Intel Xeon).", "optB88-vdW single point on a slab in our DFT code, with a search for lower electronic states, 2 runs (90 to 105 atoms): 123 to 252 s each on 16 vCPUs (Intel Xeon).", "RPBE single point on a slab in our DFT code, with a search for lower electronic states, 2 runs (90 to 105 atoms): 70 to 205 s each on 16 vCPUs (Intel Xeon).", "searches for saddles and their ends with a learned potential, and not DFT (105 atoms): 7 s on one shared H100.", "rev-vdW-DF2 force constants of an adsorbate by finite differences in our DFT code, 3 runs (105 atoms): 689 to 1,567 s each on 16 vCPUs (AMD EPYC, Intel Xeon)."]}